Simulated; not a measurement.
{"formula": "Y2Ag2In3", "space_group": "C2/m", "property": "optical response and colour of a metal", "method": {"name": "r²SCAN", "program": "dft", "known_error": "In our tests on 21 metals, its reflectance near 633 nm missed the measured one by 4 percentage points in the median, but by 19 to 28 in copper, TiN and AuAl₂, and in an earlier test by 38 in VN."}, "notes": ["The spectrum is that of independent particles, without local fields or spin–orbit coupling. The free electrons' damping isn't calculated, but taken as 0.1 eV. The transitions between bands are smeared by 0.1 eV, and their lifetimes, which would smooth peaks and dips, are left out.", "A reflectance is a flat surface's at normal incidence, and the colour is that of its mirror reflection in daylight. They and ε are means over polarisations. The film is free-standing and has that mean ε, and the sunlight is AM1.5G. The sphere is far smaller than the wavelength, and a value for a range is a mean over photon energy.", "r²SCAN puts the filled d bands of Ag too high, so any transitions from them begin too low, in a true metal by some tenths of an eV.", "The lowest plasmon is taken as the first energy at which ε₁ rises through zero with an ε₂ under 2, or under 5 if that zero is sharp. The strongest peak of energy loss can lie far higher. Over 8 eV ε₁ often grazes zero, so the plasmon can be many eV wide, and another zero could have counted. Its energy hasn't been tested against measurement."], "values": {"unscreened_plasma_energy_of_free_electrons_eV": 3.79, "least_unscreened_plasma_energy_over_polarisations_eV": 3.38, "polarisation_of_plasmon_and_onset": "in the direction in which the crystal conducts best", "lowest_plasmon_eV": 12.03, "interband_onset_eV": null, "reflectance_percent": {"450 nm": 51, "550 nm": 56, "633 nm": 58, "650 nm": 58}, "permittivity_at_633_nm": {"ε1": -4.3, "ε2": 19}, "interband_ε2": {"0.5 eV": 62, "0.75 eV": 47, "1 eV": 38, "1.25 eV": 32, "1.5 eV": 26, "2 eV": 19, "3 eV": 12, "5 eV": 6.5}, "plasmonic_quality_−ε1/ε2_at_633_nm": 0.23, "colour_CIELAB": {"L*": 80, "a*": -1, "b*": 5, "C*": 5}, "sunlight_absorbed_by_an_opaque_piece_percent": 40, "daylight_through_a_10_nm_film_percent": 26, "width_of_hyperbolic_range_eV": 0.0, "absorption_of_a_small_sphere_in_water_um2_per_um3": {"400 to 700 nm": 18, "700 to 1350 nm": 5.2}, "mean_interband_ε2_from_800_to_2500_nm": 40}, "structure": {"cell": {"a": 10.999, "b": 4.488, "c": 7.311, "beta": 114.57}, "sites": [["Y", "4i", 0.3536, 0, 0.215], ["Ag", "4i", 0.3503, 0, 0.7813], ["In", "2a", 0, 0, 0], ["In", "4i", 0.1111, 0, 0.4417]], "relaxed_in": "r²SCAN", "starting_structure": "a calculated one from the Alexandria database"}, "ground_state": {"method": "r²SCAN", "program": "dft", "energy_above_hull_meV_per_atom": 72, "magnetic_order": "none"}, "notes_on_the_results": {"notes": ["The free electrons' plasma energy is 3.79 eV (4.2 at 8° from a, 3.8 along b and 3.4 nearly perpendicular to the ab plane). The plasmon is given for light polarised in the direction in which the crystal conducts best. With the transitions between bands, the lowest plasmon lies at 12.03 eV, where that polarisation's ε₁ rises through zero and ε₂, with the free electrons' part, is 0.49.", "For light polarised in the direction in which the crystal conducts best, the ε₂ of the transitions between bands is already over 1 at 0.3 eV, the lowest energy that is looked at, so no onset is given. A clear window, in which it stays under 1 just above the plasmon, is looked for only where the plasmon lies under 5 eV.", "At 633 nm, by axis, ε is −7.8 + 21i at 52° from a, −5.8 + 18i along b and 0.68 + 18i at 27° from c. Depending on the polarisation, the reflectance runs from 52 to 62%, a contrast of 11 points by the unrounded values.", "The absorption of a small sphere of it in water has no strong, clear peak between 0.5 and 5 eV, but rises to 81 μm² per μm³ by 5 eV. The sphere's plasmon needs ε₁ near −3.5 and a small ε₂.", "From 2.71 eV to 3.61 eV, ε₁ is negative for one polarisation and positive for another, and that is the widest of several such stretches. But to count as hyperbolic it has to be larger in size than ε₂ in both, and no such range is 0.05 eV wide. Within that stretch it comes nearest at 3.36 eV, where ε is −4.6 + 12i nearly perpendicular to the ab plane and 3.4 + 12i along b."]}, "run_times": {"this_property": ["r²SCAN single point with independent-particle optics (7 atoms, 400 k-points, 200-point k-mesh for the optics, 108 bands, k·p interpolation between the k-points): 1.7 min on 4 vCPUs (Intel Xeon)."]}}